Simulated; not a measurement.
{"formula": "Ba2CaS3", "space_group": "Immm", "property": "band gap under pressure", "method": {"name": "r²SCAN+rVV10, from cells of slightly less and more volume with the shape and atoms relaxed, at 0 K", "program": "dft", "known_error": "In our tests of r²SCAN on nine mostly stiff crystals without moments, the gap's dE/d ln V was on average 1.0 eV from the measured one and its dE/dP 7 meV per GPa, though a soft crystal's error per GPa can be many times that."}, "notes": ["The remaining notes are on the crystal's structure and ground state.", "The gap in r²SCAN+rVV10 is typically 20 to 30% too narrow, by our tests."], "values": {"gap_slope_with_pressure_meV_per_GPa": -37.4, "gap_slope_with_log_volume_eV": 1.86, "least_direct_gap_slope_with_log_volume_eV": 2.86, "hydrostatic_bulk_modulus_GPa": 49.7}, "structure": {"cell": {"a": 4.321, "b": 6.219, "c": 13.119}, "sites": [["Ba", "4i", 0, 0, 0.3318], ["Ca", "2a", 0, 0, 0], ["S", "2d", 0.5, 0, 0.5], ["S", "4j", 0.5, 0, 0.1497]], "relaxed_in": "r²SCAN+rVV10", "starting_structure": "a calculated one from the Alexandria database"}, "ground_state": {"method": "r²SCAN+rVV10", "program": "dft", "energy_above_hull_meV_per_atom": 62, "band_gap_eV": 2.5, "magnetic_order": "none"}, "notes_on_the_results": {"notes": ["With 2% less and more volume (steps of 0.02 in ln V), and the shape and atoms relaxed, the pressure changes by +1.04 and −0.95 GPa, which is a bulk modulus of 49.7 GPa. Each 1% of volume changes a by 0.34%, b by 0.35% and c by 0.30%.", "The r²SCAN+rVV10 gap changes by −38 meV when squeezed and by +36 meV when stretched, so dE/d ln V is 1.86 eV and dE/dP is −37.4 meV per GPa.", "The least direct gap changes by −59 meV when squeezed and by +56 meV when stretched, so its dE/d ln V is 2.86 eV and its dE/dP is −57.5 meV per GPa."]}, "run_times": {"this_property": ["r²SCAN+rVV10 relaxation in a fixed cell, 6 runs (6 atoms, 240 k-points): from 3 s (1 step) to 9 s (3 steps) on 16 vCPUs (AMD EPYC), summing to 29 s.", "r²SCAN+rVV10 single point with band energies, 3 runs (6 atoms, 48 k-points, bands at 46 k-points): 9 to 12 s each on 4 vCPUs (Intel Xeon), summing to 30 s.", "Together these used 9.7 vCPU-minutes."]}}